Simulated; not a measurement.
{"formula": "Mg2ZnS3", "space_group": "Cc", "property": "lattice thermal conductivity", "of": {"temperature_K": 600}, "method": {"name": "the phonons' Boltzmann equation with three-phonon, four-phonon and isotope scattering, and wave-like tunnelling between branches, on forces from r²SCAN", "program": "The DFT code, phono3py 4.13 and FourPhonon 1.3, with our own scripts for the force constants", "known_error": "In our test of r²SCAN near 300 K on 44 crystals that are bonded in three dimensions, it lay typically 13% above single crystals' measured values and 50% above polycrystals', and one in ten was off by a factor of 2."}, "notes": ["Mg and Zn are ordered here on sites with like surroundings, over which a real sample may mix them at random. The conductivity is the ordered model's. Scattering by disorder is left out, so the disordered alloy's may be several times lower, above all where it mixes unlike masses.", "The conductivity is a mean over directions, for the perfect lattice as it is at 0 K, whether or not that survives to this temperature.", "The force constants were fitted to the forces in 142 randomly displaced supercells, with Born charges found by perturbation theory with r²SCAN.", "The strongest bonds set the cubic forces' share, which says little of a loosely held atom.", "The carriers' medians are weighted by the heat that each mode carries, and that of the free path needn't be the product of the other two. These medians follow whichever modes still carry the heat, so more scattering can raise them.", "Branches are counted from the lowest at each wavevector.", "The phonons' mesh has 810 wavevectors, and a listed mode's share of the heat is that of all its equivalent wavevectors together. The modes nearest Γ also stand for the longer waves that the mesh misses, so their shares, and those of the lowest frequencies, depend on the mesh. The four-phonon rates are sampled at random, so the lifetime and share of a mode that is scattered mostly that way can be far off.", "Tunnelling between branches is in the conductivity, and is left out of the shares of the heat and of the medians.", "The grains' walls are taken to scatter every phonon. The values by axis within one grain have the bulk crystal's tunnelling.", "This cell is nearly made up of copies of a smaller one, whose branches it folds together, so tunnelling's share isn't settled. In our test, on structures that a learned potential relaxed and with its forces, practically pure MgO, Si and AlN in cells of 16 to 64 atoms got 11 to 25% less conductivity than in their own cells, and up to 22% of it counted as tunnelling, against under 1%.", "An element's sites are numbered in the order in which the structure lists them.", "Wavevectors q are in the reciprocal axes of the conventional cell.", "The remaining notes are on the crystal's structure and ground state.", "The gap in r²SCAN is typically 20 to 30% too narrow, by our tests."], "values": {"conductivity_W_per_m_K": 5.9, "conductivity_by_axis_W_per_m_K": {"a": 6.1, "b": 5.4, "c": 6.2}, "principal_conductivities_W_per_m_K": [5.4, 5.9, 6.4], "isotopically_pure_conductivity_W_per_m_K": 6.0, "conductivity_in_100_nm_grains_W_per_m_K": 3.7, "conductivity_by_axis_within_one_100_nm_grain_W_per_m_K": {"a": 3.9, "b": 3.4, "c": 4.0}, "frequency_below_which_heat_is_carried_in_100_nm_grains_cm-1": {"50%": 68, "90%": 156}, "percent_of_heat_by_the_lowest_three_branches_in_100_nm_grains": 65, "lattice_thermal_diffusivity_mm2_per_s": 3.2, "isochoric_heat_capacity_MJ_per_m3_K": 1.86, "heat_carriers": {"median_free_path_nm": 49, "median_speed_km_per_s": 3.1, "median_lifetime_ps": 13, "percent_of_heat_capacity_that_carries_half_the_heat": 0.88}, "frequency_below_which_heat_is_carried_cm-1": {"50%": 52, "90%": 138}, "percent_of_heat_by_frequency_cm-1": {"0 to 40": 35, "40 to 60": 23, "60 to 80": 18, "80 to 100": 6, "100 to 120": 4, "120 to 140": 4, "140 to 160": 4, "160 to 180": 2, "over 180": 4}, "percent_of_heat_by_branch": {"1": 30, "2": 27, "3": 20, "4": 3, "5": 2, "6": 1, "7 to 36": 17}, "modes_that_carry_the_most_heat": [{"branch": 3, "at": "q = (0, 1/5, 0)", "equivalent_wavevectors": 2, "frequency_cm-1": 34, "speed_km_per_s": 6.0, "lifetime_ps": 49, "percent_of_heat": 2.3}, {"branch": 3, "at": "q = (1/9, 1/5, 0)", "equivalent_wavevectors": 4, "frequency_cm-1": 48, "speed_km_per_s": 5.8, "lifetime_ps": 24, "percent_of_heat": 1.8}, {"branch": 1, "at": "q = (0, 1/5, 1/9)", "equivalent_wavevectors": 4, "frequency_cm-1": 21, "speed_km_per_s": 3.5, "lifetime_ps": 66, "percent_of_heat": 1.8}, {"branch": 2, "at": "q = (1/9, 1/5, 0)", "equivalent_wavevectors": 4, "frequency_cm-1": 29, "speed_km_per_s": 3.8, "lifetime_ps": 56, "percent_of_heat": 1.8}, {"branch": 3, "at": "q = (0, 1/5, 1/9)", "equivalent_wavevectors": 4, "frequency_cm-1": 47, "speed_km_per_s": 5.7, "lifetime_ps": 24, "percent_of_heat": 1.7}, {"branch": 1, "at": "q = (1/9, 1/5, 0)", "equivalent_wavevectors": 4, "frequency_cm-1": 22, "speed_km_per_s": 3.5, "lifetime_ps": 62, "percent_of_heat": 1.7}, {"branch": 2, "at": "q = (1/9, 0, −1/9)", "equivalent_wavevectors": 2, "frequency_cm-1": 23, "speed_km_per_s": 3.5, "lifetime_ps": 100, "percent_of_heat": 1.7}, {"branch": 2, "at": "q = (0, 1/5, 1/9)", "equivalent_wavevectors": 4, "frequency_cm-1": 29, "speed_km_per_s": 3.8, "lifetime_ps": 52, "percent_of_heat": 1.6}], "heat_capacity_weighted_anharmonic_linewidth_percent_of_frequency": 2.2, "cubic_forces_at_classical_thermal_displacements_percent_of_harmonic": 29, "four_phonon_percent_of_heat_carrying_phonons_scattering": 15, "tunnelling_percent_of_conductivity": null}, "structure": {"cell": {"a": 6.821, "b": 11.833, "c": 6.811, "beta": 109.32}, "sites": [["Mg", "4a", 0, 0.0836, 0], ["Mg", "4a", 0.001, 0.2529, 0.5003], ["Zn", "4a", 0.0017, 0.4187, 0.0016], ["S", "4a", 0.3662, 0.4156, 0.1202], ["S", "4a", 0.3795, 0.2439, 0.6211], ["S", "4a", 0.3816, 0.0777, 0.1346]], "relaxed_in": "r²SCAN", "starting_structure": "a calculated one from the Alexandria database"}, "ground_state": {"method": "r²SCAN", "program": "dft", "energy_above_hull_meV_per_atom": 31, "magnetic_order": "none"}, "notes_on_the_results": {"notes": ["The direction of the lowest principal value lies along b.", "The conductivity would be 19% higher without four-phonon scattering, and 1% lower in the relaxation-time approximation.", "Our own correction for the longest sound waves, which phono3py's mesh samples poorly, gives 12% of the conductivity.", "Tunnelling isn't calculated again for the mean values without four-phonon scattering, with one isotope of each element and in grains, but is held at 0.31 W/(m K).", "By the fitted force constants, the lowest optical mode at Γ is 78 cm⁻¹, moving the atoms mostly along a, with 47% of its kinetic energy on Zn, 36% on S (15% on S1 and 12% on S2) and 18% on Mg; and the lowest mode of the waves that double the cell, at q = (0, 0, 1/2), is 57 cm⁻¹, moving the atoms mostly along a, with 41% of its kinetic energy on S (14% on S1 and 14% on S2), 37% on Zn and 22% on Mg (11% on Mg1 and 11% on Mg2).", "A separate calculation of its harmonic spectrum, by frozen waves, found no imaginary mode at its own wavevectors."]}, "run_times": {"this_property": ["Drawing of randomly displaced supercells: 2 s on 4 vCPUs (AMD EPYC).", "r²SCAN single point, 130 runs: from 7 s (36 atoms, 12 k-points) to 20 s (60 atoms, 12 k-points) on 16 vCPUs (AMD EPYC), summing to 27 min.", "r²SCAN single point, 16 runs (36 atoms): from 17 s (2×2×2 k-mesh) to 23 s (9 k-points) on 4 vCPUs (AMD EPYC), summing to 5.4 min.", "r²SCAN DFPT permittivity and Born charges with their ground state (12 atoms, 36 k-points, further k-points of its own for the field's response): 20 s on 16 vCPUs (AMD EPYC).", "phono3py and FourPhonon, phonon Boltzmann transport with three-phonon scattering and randomly sampled four-phonon processes, after a fit of force constants to given forces (12 atoms, 810 three-phonon q-points): 8.2 min on 16 vCPUs (AMD EPYC).", "Together these used 9.7 vCPU-hours."]}}